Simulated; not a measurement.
{"reaction": "[Zr(C₂H₅NO₂)(OH)₂(H₂O)₄]²⁺ ⇌ [Zr(C₂H₄NO₂)(OH)₂(H₂O)₃]⁺ + H₂O + H⁺", "what": "Loss of a proton from Zr(IV) with 1 × glycinate, at a net charge of +2", "ligand": {"name": "glycinate", "as_a_neutral_molecule": "C₂H₅NO₂", "SMILES_without_its_movable_protons,_and_with_its_donors_numbered": "[NH2:1]CC([O-:2])=[O:3]"}, "about": "An equilibrium in water at 25 °C and infinite dilution, of the sort that decides what wet etches, cleans and polishes dissolve and keep in solution. A complex here has one central atom, and is given in its lowest form found, with whatever number of bound waters that has. Ions and ligands are crossed to fill series, so many of these species would really precipitate, polymerise or react further, or form too slowly to be seen, and none of that is considered.", "series": ["Loss of a proton from M(IV) with 1 × glycinate, at a net charge of +2", "Loss of a proton from Zr(IV) with 1 × L, at a net charge of +2", "Loss of a proton from Zr(IV) with n × glycinate, at a net charge of +2", "Loss of a proton from Zr(IV) with 1 × glycinate, at a net charge of q"], "method": {"solvent": "There are two models of the water, both inside a continuum. The fuller one gives each solute 12 explicit outer waters, beyond any that are bound to its centre. The other has no outer waters. The continuum has no hydrogen bonds, and hydrates small or highly charged ions too weakly, so without outer waters a reaction that neutralises charge is often too favourable by many powers of ten.", "structures": "The learned potential OrbMol-v2, with a cheap continuum and corrections from DFT, searched the number of bound waters, the donors, the protons' places, the shape and the conformation. The lowest forms were then relaxed in B3LYP-D4 by PySCF, in C-PCM water with SMD's radii, with def2-SVP on H to F, def2-TZVP on heavier atoms (less the main groups' f functions), and diffuse functions on N, chalcogens and halogens. They were ranked by their free energy in ωB97M-V, the main method, less 8 kJ/mol for each bound water, which is our estimate of its gain from outer waters. The lowest was given outer waters, as were any close second and any likely form with one or two more bound waters, which may last only among outer ones. The lowest of those was then taken, by that method and the potential's vibrations, or by DFT's own where those were in doubt. It's used in every method. The model with no outer waters uses the form from which that cluster was begun, which needn't be its own lowest. Except under its clusters, a species is described below as it is with no outer waters.", "outer_waters": "The learned potential searched about 250 arrangements of the outer waters on that form, and B3LYP-D4 relaxed the whole of the likeliest cluster in which the solute keeps its protons and ligands. Its vibrations are from one-sided differences of DFT's forces, less the potential's estimate of their anharmonic error. A solute X has the chemical potential of X(H₂O)₁₂, less that of (H₂O)₁₂ at a twelfth of the liquid's concentration. One minimum so stands for the liquid's many arrangements. Bound waters may come off as it relaxes, which leaves more than 12 outer ones, and those further ones are subtracted at water's own chemical potential. The solute's conformation isn't searched again among the waters, so it may keep an inner hydrogen bond that they would really open. A free ligand, or an ion with only water's ligands, usually has the mean of two or three independent searches. Any CCSD(T) value with outer waters is ωB97M-V's, plus what CCSD(T) changes in the reaction without them, in which each proton is for this counted as H₃O⁺ less H₂O. There is none if a species has another form among the waters.", "free_energies": "All methods share the terms for nuclear motion: a rigid rotor with B3LYP-D4's unscaled harmonic vibrations, from differences of its forces, with Grimme's free-rotor entropy for modes under about 100 cm⁻¹. Small imaginary wavenumbers, which waters' nearly free turns often give, count as real. The terms include the spin's multiplicity and the symmetry number, which for a complex and its clusters is that of its donors on the nearest ideal polyhedron, halved if it's chiral and its ligand isn't. A linear complex has the whole molecule's, if that is larger. Other forms, conformers and orbital degeneracy aren't counted. Solutes are at 1 mol/L, and water is the pure liquid.", "stand_ins": "So it searched again, with a closed-shell element standing in for the centre, for the outer waters of [Zr(C₂H₅NO₂)(OH)₂(H₂O)₄]²⁺, and for the outer waters of [Zr(C₂H₄NO₂)(OH)₂(H₂O)₃]⁺. DFT relaxed both results with the real element, and the second was taken if it was clearly lower or a new form.", "energies": "Final energies are single points by PySCF, in the def2-TZVPD basis with density fitting, in SMD's continuum of water at 25 °C, with SMD18's radii for Br and I and at least 2 Å for each metal. Elements past Kr have def2's scalar-relativistic core potentials, and there is no other relativity, no spin–orbit coupling and no counterpoise correction. The second continuum is C-PCM, with 1.2 times the van der Waals radii (1.32 Å for H, and at least 2.4 Å for metals) and no surface tensions. The values in a vacuum are on the same structures. There most ions with two or more negative charges don't bind their last electrons, which only the basis holds in. CCSD(T) is a composite estimate of its basis limit in a vacuum, with ωB97M-V's solvation energy added: Hartree–Fock in quadruple zeta, MP2's correlation extrapolated from triple and quadruple zeta (both by PySCF), and Psi4's DLPNO-CCSD(T) less its local MP2 in triple zeta, with its normal cut-offs, but for a tight one on pairs and looser ones on triples. The bases are jun-cc-pV(n+d)Z for H, B to F and Al to Cl, cc-pwCVnZ for the d block, and aug-cc-pwCVnZ less its highest diffuse shell for the heavier p block, with core potentials from Cu on. The d block's outer cores and the heavier p block's d shells are correlated, and other cores are frozen. On 14 small reactions of ours, the local approximation was 0.014 eV (0.6% of their mean size) from canonical CCSD(T) on average, and at most 0.04 eV (3%), and bound every complex a little too weakly. ", "water": "With outer waters, a water molecule's chemical potential is the step from (H₂O)₁₂ to (H₂O)₁₃, by the means of about 16 searches of each. Without them, it's that of one molecule in the continuum, at 55.34 mol/L.", "protons": "With outer waters, the proton's chemical potential is calculated, as the step from (H₂O)₁₂ to H⁺(H₂O)₁₂. Without them it isn't calculated: its hydration free energy is −1112.5 kJ/mol, which Tissandier and colleagues derived from measurements (as given by Kelly, Cramer and Truhlar, J. Phys. Chem. B 111, 408).", "properties": "Charges, spins and Wiberg's bond orders are of ωB97M-V's orbitals in SMD, in intrinsic atomic orbitals that are built on the free atoms' Hartree–Fock orbitals. The frontier levels are that calculation's too, where the lowest empty one is often a diffuse state, and the dipole is about the centre of mass.", "tests": "Of 464 species that were searched again with twice the starts, 13 came out over 14 kJ/mol lower with outer waters, which is 2.5 powers of ten in a constant, and 13 as much higher. The largest fall was 25 kJ/mol. Of 925 searches of outer waters on ions that had several, 1 ended over 25 kJ/mol above their middle one, or the lower of two. Such a stray is left out, but wouldn't be noticed in a complex with a ligand, which nearly always has only one. In 189 reactions with no outer waters, ωB97M-V/def2-QZVPPD was 2.9 kJ/mol from the main method on average (4.2% of their free energies' mean size). In 189 reactions with no outer waters, ωB97M-V by Psi4 was 0.9 kJ/mol from the main method on average (1.3% of their free energies' mean size).", "runs": "The runs below include those on rival forms, whose warnings needn't apply to the forms that are used."}, "results": [{"model": "with 12 outer waters", "equation": "[Zr(C₂H₅NO₂)(OH)₂(H₂O)₄]²⁺ ⇌ [Zr(C₂H₄NO₂)(OH)₂(H₂O)₃]⁺ + H₂O + H⁺", "known_error": "Against 183 pKa values of complexes and oxoacids that were measured, or follow from measured constants, ωB97M-V's values with 12 outer waters were 1.6 powers of ten off on average (26% of their mean size), with a mean error of −0.3. The other methods' average misses were: PBE0-D3(BJ) 2.2, r²SCAN-D4 2.6, CCSD(T) 2.1 (on 81). Between like-charged cases that differ only in the ion or the ligand, the 1548 changes were off by 55% of their measured mean size, and 90% of the 1221 of a power of ten or more had the right sign. Within one oxidation state, the 563 changes were off by 80% of their measured mean size, and 85% of the 362 of a power of ten or more had the right sign. The check of ωB97M-V, whose marks were 2 powers of ten, 50% and 85%, was missed. For the 27 with this case's charges, the mean error was −0.4, with a standard deviation of 1.6. For the 2 with this ion, the mean error was −2.1. Too few have this ligand to give an error for those.", "scatter": "Independent searches of one solute's outer waters scatter by about 6 kJ/mol, which here is a standard deviation of about 1.4 in the value.", "pKa": {"ωB97M-V": -0.3, "PBE0-D3(BJ)": -4.8, "r²SCAN-D4": -2.0, "CCSD(T)": -0.9}, "agreement": "The 4 methods agree in sign, and span 4.5. They share the structures and the model of the water, whose errors aren't in that spread."}, {"model": "with no outer waters", "equation": "[Zr(C₂H₅NO₂)(OH)₂(H₂O)₄]²⁺ ⇌ [Zr(C₂H₄NO₂)(OH)₂(H₂O)₃]⁺ + H₂O + H⁺", "known_error": "Against 184 pKa values of complexes and oxoacids that were measured, or follow from measured constants, ωB97M-V's values with no outer waters were 3.7 powers of ten off on average (61% of their mean size), with a mean error of −1.6. The other methods' average misses were: PBE0-D3(BJ) 3.7, r²SCAN-D4 3.6, LC-ωPBE-D3(BJ) 3.8, CCSD(T) 4.3 (on 98). Between like-charged cases that differ only in the ion or the ligand, the 1583 changes were off by 91% of their measured mean size, and 87% of the 1256 of a power of ten or more had the right sign. Within one oxidation state, the 564 changes were off by 118% of their measured mean size, and 85% of the 363 of a power of ten or more had the right sign. The check of ωB97M-V, whose marks were 2 powers of ten, 50% and 85%, was missed. For the 27 with this case's charges, the mean error was −3.1, with a standard deviation of 2.6. For the 2 with this ion, the mean error was −3.8. Too few have this ligand to give an error for those.", "pKa": {"ωB97M-V": -2.0, "PBE0-D3(BJ)": -1.1, "r²SCAN-D4": 0.4, "LC-ωPBE-D3(BJ)": -0.7, "CCSD(T)": -1.0}, "agreement": "The 5 methods differ in sign, and span 2.4, or 120% of ωB97M-V's value. They share the structures and the model of the water, whose errors aren't in that spread.", "in_another_continuum": {"ωB97M-V in C-PCM": -4.5}}], "free_energy's_parts_kJ_per_mol": {"ωB97M-V energy in a vacuum": 730.3, "ωB97M-V SMD solvation": 458.6, "the protons' cited hydration": -1112.5, "B3LYP-D4 nuclear motion, with spin and symmetry": -87.6, "total with no outer waters": -11.3, "ωB97M-V change to the model with outer waters": 9.6, "total with 12 outer waters": -1.7}, "species": [{"species": "[Zr(C₂H₅NO₂)(OH)₂(H₂O)₄]²⁺", "spin": "singlet", "coordination_number": 8, "shape": "distorted dodecahedral", "bonds_to_the_centre": [{"donor": "carboxyl O of C₂H₅NO₂", "B3LYP-D4_lengths_Å": [2.284, 2.442], "ωB97M-V_bond_orders": [0.34, 0.24]}, {"donor": "OH", "B3LYP-D4_lengths_Å": [1.996, 2.009], "ωB97M-V_bond_orders": [0.88, 0.85]}, {"donor": "H₂O", "B3LYP-D4_lengths_Å": [2.313, 2.314, 2.317, 2.37], "ωB97M-V_bond_orders": [0.32, 0.33, 0.33, 0.29]}], "ωB97M-V_charges_e": {"Zr": 1.75, "C₂H₅NO₂": 0.39, "H₂O, on average": 0.19, "OH, on average": -0.45}, "the_ligands'_movable_protons_are_on": {"amine N": 1}, "most_positive_proton": {"on": "O", "ωB97M-V_charge_e": 0.44, "B3LYP-D4_bond_length_Å": 0.971}, "ωB97M-V_levels_eV": {"highest filled": -10.902, "lowest empty": 0.426}, "ωB97M-V_dipole_D": 17.92, "ωB97M-V_SMD_solvation_energy_kJ_per_mol": -906.3, "CCSD_T1_diagnostic": 0.0152, "B3LYP-D4_zero_point_energy_kJ_per_mol": 546.8, "symmetry_number": 0.5, "searched": {"relaxations by the learned potential": 352, "constitutions ranked by DFT": 64, "forms that DFT began to relax": 12}, "other_forms": [{"form": "[Zr(C₂H₅NO₂)(OH)₂(H₂O)₅]²⁺", "spin": "singlet", "shape": "dodecahedral", "donors": {"carboxyl O of C₂H₅NO₂": 1, "OH": 2, "H₂O": 5}, "the_ligands'_movable_protons_are_on": {"amine N": 1}, "free_energy_above_it_with_no_outer_waters_kJ_per_mol": {"ωB97M-V": 17.2, "PBE0-D3(BJ)": 14.0, "r²SCAN-D4": 14.7, "LC-ωPBE-D3(BJ)": 18.6}}, {"form": "[Zr(C₂H₅NO₂)(OH)₂(H₂O)₃]²⁺", "spin": "singlet", "shape": "octahedral", "donors": {"carboxyl O of C₂H₅NO₂": 1, "H₂O": 3, "OH": 2}, "the_ligands'_movable_protons_are_on": {"amine N": 1}, "free_energy_above_it_with_no_outer_waters_kJ_per_mol": {"ωB97M-V": 5.6, "PBE0-D3(BJ)": -9.9, "r²SCAN-D4": 7.0, "LC-ωPBE-D3(BJ)": -6.4}}], "B3LYP-D4_harmonic_wavenumbers_cm⁻¹": "50 64 70 88 104 122 130 139 150 160 170 174 182 195 205 212 217 227 232 236 247 251 275 290 299 306 317 324 396 414 420 441 490 534 545 570 589 593 605 617 633 652 696 893 930 1048 1107 1107 1329 1358 1409 1494 1523 1545 1570 1574 1578 1582 1587 1597 3106 3172 3407 3485 3491 3737 3742 3744 3745 3813 3816 3820 3822 3825 3827", "B3LYP-D4_atoms_Å": "Zr 0.000 0.000 0.000; N 2.787 -1.202 4.014; C 3.144 -1.180 2.575; C 1.980 -0.727 1.727; O 2.136 -0.658 0.468; O 0.875 -0.424 2.240; H 3.591 -1.502 4.583; H 2.011 -1.851 4.206; H 3.992 -0.498 2.429; H 3.450 -2.190 2.270; O 0.675 1.984 0.977; O 0.502 -1.313 -1.838; O -1.318 0.939 -1.168; O 1.461 1.113 -1.499; O -1.704 0.518 1.482; O -0.795 -1.816 0.322; H -1.143 1.289 -2.053; H -1.270 -2.003 1.144; H 0.584 2.790 0.442; H -1.516 0.350 2.421; H -0.152 -2.002 -2.039; H 2.381 1.201 -1.201; H 0.333 2.202 1.860; H -2.038 1.429 1.435; H 2.499 -0.272 4.351; H 1.184 1.999 -1.784; H 0.691 -0.847 -2.669", "forms_compared_with_outer_waters": {"about": "Each is from its own search, and as DFT left it. Their free energies are by ωB97M-V and the learned potential's vibrations, and are unsure by about 10 kJ/mol. ", "forms": [{"form": "[Zr(C₂H₅NO₂)(OH)₂(H₂O)₄]²⁺", "spin": "singlet", "shape": "dodecahedral", "donors": {"carboxyl O of C₂H₅NO₂": 2, "H₂O": 4, "OH": 2}, "the_ligands'_movable_protons_are_on": {"amine N": 1}, "free_energy_kJ_per_mol": 0}, {"form": "[Zr(C₂H₅NO₂)(OH)₂(H₂O)₅]²⁺", "spin": "singlet", "shape": "dodecahedral", "donors": {"carboxyl O of C₂H₅NO₂": 1, "OH": 2, "H₂O": 5}, "the_ligands'_movable_protons_are_on": {"amine N": 1}, "free_energy_kJ_per_mol": 4}]}, "its_clusters_with_outer_waters": [{"hydrogen_bonds_given_to_the_outer_waters": 12, "hydrogen_bonds_taken_from_them": 4, "ωB97M-V_charge_on_them_e": 0.52, "B3LYP-D4_bonds_to_the_centre_Å": {"carboxyl O of C₂H₅NO₂": [2.356, 2.417], "OH": [1.995, 2.046], "H₂O": [2.297, 2.306, 2.32, 2.333]}, "ωB97M-V_chemical_potential_less_that_with_no_outer_waters_kJ_per_mol": -36.5}], "the_first_cluster's_B3LYP-D4_atoms_Å": "Zr 0.000 0.000 0.000; N 3.256 -0.545 3.801; C 3.347 -1.073 2.427; C 2.146 -0.679 1.604; O 2.186 -0.808 0.345; O 1.097 -0.235 2.141; H 4.113 -0.801 4.349; H 2.424 -0.921 4.301; H 4.259 -0.695 1.950; H 3.404 -2.171 2.462; O 0.422 2.101 0.890; O 0.409 -1.273 -1.911; O -1.419 0.815 -1.142; O 1.428 1.097 -1.441; O -1.664 0.238 1.566; O -0.569 -1.917 0.435; H -1.217 1.419 -1.878; H -0.846 -2.118 1.348; H 0.509 2.874 0.269; H -1.629 -0.454 2.274; H 0.690 -2.206 -1.726; H 2.250 1.505 -1.057; H -0.197 2.407 1.599; H -1.759 1.103 2.027; H 3.178 0.484 3.771; H 0.986 1.764 -2.022; H 1.120 -0.856 -2.423; O 0.724 -1.430 5.038; H 0.675 -1.804 5.932; H 0.515 -0.475 5.133; O 3.255 4.545 -1.330; H 3.571 3.663 -1.019; H 3.788 5.193 -0.846; O -1.344 -1.894 3.206; H -0.642 -1.813 3.894; H -2.095 -2.327 3.638; O -0.148 2.825 -2.813; H 0.028 3.543 -2.158; H 0.078 3.187 -3.683; O 5.569 -1.348 5.164; H 5.451 -1.469 6.120; H 6.311 -0.727 5.086; O 3.741 2.036 -0.381; H 4.249 1.215 -0.578; H 3.591 2.039 0.593; O -1.351 2.597 2.867; H -0.812 2.284 3.633; H -1.810 3.408 3.133; O 0.800 -3.752 -0.895; H 0.293 -3.199 -0.236; H 1.683 -3.862 -0.510; O 0.403 1.249 4.426; H 1.148 1.789 4.731; H 0.715 0.835 3.591; O 2.960 2.123 2.299; H 2.040 2.169 1.963; H 3.136 2.998 2.675; O 0.647 4.293 -0.682; H 0.270 5.101 -0.301; H 1.603 4.492 -0.874; O 4.675 -0.528 -0.855; H 4.656 -0.762 -1.795; H 3.793 -0.787 -0.507"}, {"species": "[Zr(C₂H₄NO₂)(OH)₂(H₂O)₃]⁺", "spin": "singlet", "coordination_number": 7, "shape": "pentagonal bipyramidal", "opposite_each_other": ["OH and OH"], "bonds_to_the_centre": [{"donor": "carboxyl O of C₂H₄NO₂", "B3LYP-D4_lengths_Å": [2.144], "ωB97M-V_bond_orders": [0.53]}, {"donor": "amine N of C₂H₄NO₂", "B3LYP-D4_lengths_Å": [2.361], "ωB97M-V_bond_orders": [0.39]}, {"donor": "OH", "B3LYP-D4_lengths_Å": [1.991, 1.993], "ωB97M-V_bond_orders": [0.88, 0.88]}, {"donor": "H₂O", "B3LYP-D4_lengths_Å": [2.277, 2.331, 2.344], "ωB97M-V_bond_orders": [0.35, 0.31, 0.3]}], "ωB97M-V_charges_e": {"Zr": 1.71, "C₂H₄NO₂": -0.4, "OH, on average": -0.44, "H₂O, on average": 0.19}, "most_positive_proton": {"on": "O", "ωB97M-V_charge_e": 0.442, "B3LYP-D4_bond_length_Å": 0.971}, "ωB97M-V_levels_eV": {"highest filled": -10.438, "lowest empty": 0.457}, "ωB97M-V_dipole_D": 20.24, "ωB97M-V_SMD_solvation_energy_kJ_per_mol": -417.0, "CCSD_T1_diagnostic": 0.0159, "B3LYP-D4_zero_point_energy_kJ_per_mol": 442.7, "symmetry_number": 1, "searched": {"relaxations by the learned potential": 176, "constitutions ranked by DFT": 32, "forms that DFT began to relax": 9}, "other_forms": [{"form": "[Zr(C₂H₅NO₂)(OH)₃(H₂O)₂]⁺", "spin": "singlet", "shape": "octahedral", "donors": {"carboxyl O of C₂H₅NO₂": 1, "OH": 3, "H₂O": 2}, "the_ligands'_movable_protons_are_on": {"amine N": 1}, "free_energy_above_it_with_no_outer_waters_kJ_per_mol": {"ωB97M-V": 4.2, "PBE0-D3(BJ)": -3.2, "r²SCAN-D4": -3.5, "LC-ωPBE-D3(BJ)": 0.4}}, {"form": "[Zr(C₂H₅NO₂)(OH)₃(H₂O)]⁺", "spin": "singlet", "shape": "octahedral", "donors": {"carboxyl O of C₂H₅NO₂": 2, "OH": 3, "H₂O": 1}, "the_ligands'_movable_protons_are_on": {"amine N": 1}, "free_energy_above_it_with_no_outer_waters_kJ_per_mol": {"ωB97M-V": 5.8, "PBE0-D3(BJ)": 2.3, "r²SCAN-D4": 0.8, "LC-ωPBE-D3(BJ)": 2.7}}], "B3LYP-D4_harmonic_wavenumbers_cm⁻¹": "46 62 80 85 98 116 122 128 152 160 172 181 196 217 246 250 274 290 296 310 313 318 342 355 384 397 425 427 507 546 562 582 589 592 615 618 724 930 946 1074 1092 1162 1314 1330 1377 1425 1538 1573 1579 1584 1676 3075 3135 3480 3552 3742 3743 3746 3821 3822 3828 3847 3851", "B3LYP-D4_atoms_Å": "Zr 0.000 0.000 0.000; N 1.761 0.885 -1.300; C 1.322 1.398 -2.606; C 0.031 0.709 -3.022; O -0.587 0.091 -2.060; O -0.391 0.773 -4.176; H 2.259 1.605 -0.773; H 2.428 0.118 -1.426; H 1.098 2.473 -2.518; H 2.083 1.276 -3.389; O 0.835 -1.809 0.025; O -2.147 -0.734 -0.183; O 1.806 0.405 1.417; O -0.480 1.842 0.581; O -0.809 -0.599 2.117; H 2.123 -0.368 1.914; H 1.432 -2.320 0.586; H -0.278 2.461 1.294; H -0.870 0.127 2.760; H -2.461 -1.046 -1.048; H 1.678 1.111 2.072; H -2.520 -1.317 0.498; H -0.327 -1.314 2.565", "forms_compared_with_outer_waters": {"about": "Each is from its own search, and as DFT left it. Their free energies are by ωB97M-V and the learned potential's vibrations, and are unsure by about 10 kJ/mol. ", "forms": [{"form": "[Zr(C₂H₄NO₂)(OH)₂(H₂O)₃]⁺", "spin": "singlet", "shape": "capped trigonal prismatic", "donors": {"amine N of C₂H₄NO₂": 1, "carboxyl O of C₂H₄NO₂": 1, "OH": 2, "H₂O": 3}, "free_energy_kJ_per_mol": 0}, {"form": "[Zr(C₂H₄NO₂)(OH)₂(H₂O)₄]⁺", "spin": "singlet", "shape": "dodecahedral", "donors": {"amine N of C₂H₄NO₂": 1, "carboxyl O of C₂H₄NO₂": 1, "OH": 2, "H₂O": 4}, "free_energy_kJ_per_mol": 22}, {"form": "[Zr(C₂H₅NO₂)(OH)₃(H₂O)₂]⁺", "spin": "singlet", "shape": "octahedral", "donors": {"carboxyl O of C₂H₅NO₂": 1, "OH": 3, "H₂O": 2}, "the_ligands'_movable_protons_are_on": {"amine N": 1}, "free_energy_kJ_per_mol": 50}]}, "its_clusters_with_outer_waters": [{"hydrogen_bonds_given_to_the_outer_waters": 7, "hydrogen_bonds_taken_from_them": 5, "ωB97M-V_charge_on_them_e": 0.21, "B3LYP-D4_bonds_to_the_centre_Å": {"carboxyl O of C₂H₄NO₂": [2.156], "amine N of C₂H₄NO₂": [2.385], "OH": [2.049, 2.057], "H₂O": [2.22, 2.249, 2.276]}, "ωB97M-V_chemical_potential_less_that_with_no_outer_waters_kJ_per_mol": -43.1}], "the_first_cluster's_B3LYP-D4_atoms_Å": "Zr 0.000 0.000 0.000; N 2.000 0.770 -1.046; C 1.829 1.104 -2.466; C 0.623 0.369 -3.023; O -0.177 -0.130 -2.145; O 0.425 0.305 -4.245; H 2.385 1.561 -0.528; H 2.671 0.005 -0.942; H 1.619 2.180 -2.567; H 2.719 0.877 -3.071; O 0.926 -1.835 -0.067; O -2.185 -0.055 -0.387; O 1.523 0.393 1.645; O -0.303 2.000 0.325; O -1.015 -0.869 1.809; H 2.001 -0.417 1.958; H 1.579 -2.116 0.601; H 0.361 2.621 0.658; H -1.535 -0.239 2.375; H -2.538 0.323 -1.240; H 1.140 0.831 2.456; H -2.636 -0.940 -0.247; H -0.537 -1.487 2.423; O 0.183 -2.672 3.424; H -0.168 -3.544 3.093; H -0.036 -2.627 4.367; O -2.659 2.832 1.386; H -1.822 2.552 0.932; H -3.369 2.599 0.770; O -1.348 3.144 -2.046; H -1.994 2.460 -2.319; H -0.947 2.769 -1.232; O -0.789 -4.909 2.293; H -0.173 -5.657 2.301; H -0.814 -4.602 1.351; O -0.886 -3.809 -0.207; H -0.705 -4.355 -0.986; H -0.190 -3.092 -0.203; O 2.203 -2.400 -2.440; H 2.863 -3.070 -2.213; H 1.743 -2.204 -1.587; O 2.539 -2.022 2.285; H 1.800 -2.351 2.854; H 3.366 -2.246 2.736; O -3.268 -2.464 -0.142; H -2.447 -3.017 -0.165; H -3.664 -2.633 0.726; O -3.122 1.022 -2.649; H -2.853 0.528 -3.470; H -4.078 1.160 -2.714; O 0.441 1.607 3.774; H -0.523 1.404 3.740; H 0.747 1.255 4.623; O -2.183 -0.261 -4.841; H -2.329 -1.218 -4.794; H -1.216 -0.139 -4.659; O -2.215 1.001 3.302; H -2.523 1.696 2.659; H -2.937 0.855 3.930"}], "run_times": ["a search by a learned potential (OrbMol-v2, with a cheap continuum), with single points and forces by B3LYP-D4 in C-PCM water in PySCF, 3 runs (29 to 30 atoms): 961 to 1,498 s each on 8 vCPUs (AMD EPYC, Intel Xeon).", "relaxation of the likeliest forms by B3LYP-D4 in C-PCM water, in PySCF (30 atoms): 1,046 s on 16 vCPUs (Intel Xeon).", "relaxation of the likeliest forms by B3LYP-D4 in C-PCM water, in PySCF, 2 runs (26 to 27 atoms): 508 to 920 s each on 8 vCPUs (AMD EPYC).", "a search by a learned potential (OrbMol-v2, with a cheap continuum), with single points by B3LYP-D4 in C-PCM water in PySCF (3 atoms): 18 s on 8 vCPUs (AMD EPYC).", "relaxation of the likeliest forms by B3LYP-D4 in C-PCM water, in PySCF (3 atoms): 17 s on 4 vCPUs (AMD EPYC).", "vibrations by B3LYP-D4 in C-PCM water, in PySCF (3 atoms): 5 s on 4 vCPUs (AMD EPYC).", "def2-TZVPD single points in PySCF, in four functionals in SMD water, and in ωB97M-V also in C-PCM and a vacuum, 11 runs (3 to 27 atoms): 11 to 1,324 s each on 4 vCPUs (AMD EPYC, Intel Xeon).", "def2-TZVPD single points in PySCF, in four functionals in SMD water, and in ωB97M-V also in C-PCM and a vacuum (30 atoms): 788 s on 8 vCPUs (Intel Xeon).", "vibrations by B3LYP-D4 in C-PCM water, in PySCF, 6 runs (20 to 30 atoms): 413 to 1,140 s each on 16 vCPUs (AMD EPYC, Intel Xeon).", "a search of outer waters by a learned potential (OrbMol-v2, with a cheap continuum), 5 runs (59 to 66 atoms): 689 to 1,518 s each on 32 vCPUs (AMD EPYC, Intel Xeon).", "relaxation with outer waters by B3LYP-D4 in C-PCM water, in PySCF, 6 runs (62 to 66 atoms): 700 to 2,030 s each on 32 vCPUs (AMD EPYC, Intel Xeon).", "a search of outer waters by a learned potential (OrbMol-v2, with a cheap continuum), with a closed-shell stand-in for the centre, 5 runs (59 to 66 atoms): 1,353 to 2,581 s each on 32 vCPUs (AMD EPYC, Intel Xeon).", "def2-TZVPD single points in PySCF, in three functionals in SMD water, 5 runs (59 to 66 atoms): 849 to 1,325 s each on 32 vCPUs (AMD EPYC, Intel Xeon).", "vibrations with outer waters by B3LYP-D4 in C-PCM water, in PySCF, 6 runs (59 to 63 atoms): 1,699 to 4,223 s each on 32 vCPUs (AMD EPYC, Intel Xeon).", "a search for forms with more bound waters by a learned potential (OrbMol-v2, with a cheap continuum), with single points by B3LYP-D4 in C-PCM water in PySCF (26 atoms): 77 s on 8 vCPUs (Intel Xeon).", "relaxation with outer waters by B3LYP-D4 in C-PCM water, in PySCF, 4 runs (59 atoms): 1,084 to 1,885 s each on 16 vCPUs (AMD EPYC, Intel Xeon)."]}